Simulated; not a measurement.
{"formula": "ZrSb", "space_group": "Cmcm", "property": "surface energy and work function", "of": {"face": "(0 1 0)", "termination": "Sb, with 2 Sb at 0.26 Å beneath it as cut"}, "method": {"name": "r²SCAN on a slab", "program": "dft", "known_error": "In our r²SCAN tests on four faces of Fe and Ni, work functions were 0.25 to 1.0 eV too low, and Fe's mean surface energy matched measurement; other magnets' are untested."}, "notes": ["The slab was started in the crystal's magnetic order, and no other was tried at the face.", "The surface stress is rough: in our test on one face of a metal, it went from 0.8 to 1.9 N/m with the mesh and the thickness.", "The cut breaks 14.7 Zr–Sb (2.93 to 3.12 Å) and 7.3 Zr–Zr (3.78 Å) bonds per nm², for the two new faces together.", "The slab is bare and stoichiometric. A learned potential (PET-OMat) chose its cut and starting positions, from which r²SCAN relaxed it. A reconstruction may have been missed, and no other thickness was tried.", "The values leave out spin–orbit coupling."], "caution": "The crystal's structure or ground state is in some doubt; see the notes after the results.", "structure": {"cell": {"a": 3.857, "b": 10.485, "c": 14.111}, "sites": [["Zr", "4c", 0, 0.1233, 0.25], ["Zr", "8f", 0, 0.4285, 0.1077], ["Sb", "4c", 0, 0.8337, 0.25], ["Sb", "8f", 0, 0.1414, 0.0487]], "relaxed_in": "r²SCAN", "starting_structure": "a calculated one from the Materials Project", "slab": {"atoms": 24, "thickness_A": 10.5, "surface_cell": {"a": 3.86, "b": 14.11, "gamma": 90.0}}}, "values": {"surface_energy_J_per_m2": 0.91, "work_function_eV": 4.5, "tensile_surface_stress_averaged_over_directions_N_per_m": 1.9, "outer_atoms_move_out_from_slab_middle_A": {"Sb": 0.04}}, "ground_state": {"method": "r²SCAN", "program": "dft", "energy_above_hull_meV_per_atom": 0, "magnetic_order": "ferromagnetic", "kind_of_order_is_decided_in_this_method": false}, "notes_on_the_results": {"notes": ["The remaining notes are on the crystal's structure and ground state.", "The magnetic order is undecided, since the lowest states are too close to rank with confidence. DFT often gives a metal weak moments that the real one lacks, so this one's may not be real."]}, "run_times": {"this_property": ["The learned potential PET-OMat, first guess at the structure, which DFT may not use (12 atoms): 7 s on 4 vCPUs (Intel Xeon).", "The learned potential PET-OMat, screening and relaxations of candidate slabs, 3 runs (at most 96 atoms): from 18 s (1 face) to 3.0 min (14 faces) on 16 vCPUs (AMD EPYC), summing to 4.2 min.", "r²SCAN relaxation in a fixed cell, 4 runs (spin-polarised, cell with vacuum): from 35 s (12 atoms, 100 k-points, 5 steps) to 9.0 min (36 atoms, 30 k-points, 7 steps) on 16 vCPUs (AMD EPYC), summing to 12 min.", "r²SCAN single point, 7 runs: from 19 s (12 atoms, 225 k-points, cell with vacuum) to 8.3 min (36 atoms, 60 k-points, spin-polarised, cell with vacuum) on 16 vCPUs (AMD EPYC), summing to 16 min.", "Together these used 8.5 vCPU-hours.", "These runs were for 3 cuts of its faces together."]}}